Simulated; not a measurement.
{"formula": "AuPaI6", "space_group": "P-1", "property": "Mössbauer parameters", "of": {"nucleus": "197Au"}, "method": {"name": "r²SCAN+rVV10", "program": "dft", "known_error": "Those of linear gold(I) were 11 to 38% too small, and those of square-planar gold(III) up to 1.9 mm/s off, most of all where the measured one is near zero."}, "notes": ["Spin–orbit coupling is left out, which can move the gradients at and beside Au, Pa and I. In our tests it moved some heavy elements' by next to nothing, and Bi's in Bi₂Se₃ by over half.", "The remaining notes are on the crystal's structure and ground state.", "Few compounds of Pa have been made, so a missing competing phase is likelier than usual.", "Where empty 5f levels set the gap, that in r²SCAN+rVV10 can be far narrower than a hybrid functional's, and we haven't tested it against measurement.", "With spin–orbit coupling a gap in r²SCAN+rVV10 is usually too narrow, so it needn't be nearer the real one than the gap without."], "values": {"sites": {"Au": {"isomer_shift_mm_per_s": null, "quadrupole_splitting_mm_per_s": -3.52, "Vzz_1e21_V_per_m2": -32.9, "asymmetry": 0.23, "Vzz_axis": "towards a neighbouring I"}}}, "structure": {"cell": {"a": 7.316, "b": 7.244, "c": 8.066, "alpha": 113.19, "beta": 93.58, "gamma": 118.81}, "sites": [["Au", "1a", 0, 0, 0], ["Pa", "1d", 0.5, 0, 0], ["I", "2i", 0.0976, 0.8276, 0.6977], ["I", "2i", 0.2518, 0.8149, 0.2287], ["I", "2i", 0.4313, 0.5332, 0.7635]], "relaxed_in": "r²SCAN+rVV10", "starting_structure": "a calculated one from the Alexandria database"}, "ground_state": {"method": "r²SCAN+rVV10", "program": "dft", "energy_above_hull_meV_per_atom": 12, "magnetic_order": "none"}, "notes_on_the_results": {"notes": ["The parameters are for atoms at rest. Velocities are for the γ ray of 77.3 keV. The splitting has the sign of eQVzz, for the ground level's tabulated quadrupole moment Q of +547 mb (Stone, IAEA, INDC(NDS)-0833, 2021).", "At Au the isomer shift comes out as −0.21 mm/s.", "By Löwdin's projections in the DFT code, Au's d orbitals hold 9.78 electrons, and dxy + dx²−y² − (dxz + dyz)/2 − dz² is +0.15, with z along the axis of Vzz. These counts move charge from anions to cations, so they compare only between sites with like neighbours, and to about 0.03 electron. A positive imbalance makes Vzz more positive, but uneven p orbitals, which aren't counted, often outweigh it.", "The isomer shift is against a source in Pt, from the density at the nucleus by a straight line that is fitted to the measured shifts of 12 sites. It misses those by nearly a fifth of their range, so the shift isn't given as a value."]}, "run_times": {"this_property": ["r²SCAN+rVV10 single point with electric field gradients (8 atoms, 5×5×5 k-mesh): 90 s on 4 vCPUs (Intel Xeon).", "r²SCAN+rVV10 single point (8 atoms, 5×5×5 k-mesh): 31 s on 16 vCPUs (Intel Xeon).", "Together these used 14 vCPU-minutes."]}}